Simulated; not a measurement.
{"formula": "NiGe2P3", "space_group": "Imm2", "property": "relaxed structure and formation energy", "method": {"name": "r²SCAN", "program": "dft", "known_error": "On compounds other than oxides and halides in our tests, it missed measured formation enthalpies by 0.06 eV per atom and volumes by 1.6% on average. Its competing phases and elements may have used any of our builds. Put on one zero, their energies agreed within 0.13 meV per atom in nine of ten, but about one magnetic run in fifty ended in another state."}, "notes": ["A learned potential took the relaxation's first steps, and DFT finished it. No distortion of lower symmetry was looked for, except any that an order of spins or orbitals brings, so the crystal may be unstable against one.", "The hull is built from a list of measured and predicted phases of these elements, in the same method. Most of those were relaxed by a learned potential and then loosely by DFT, which in a few left the potential's cell as it was.", "In our tests the cohesive energies of 22 transition metals missed by 0.4 eV per atom on average, and a compound carries its elements' errors in proportion.", "The states at the Fermi level are averaged over about 0.1 eV.", "A label such as P1 counts that element's sites, in the structure's order.", "The formation energy is relative to ferromagnetic fcc Ni, diamond Ge and black P (measured enthalpies usually start from red P or else from white P, which lies higher).", "Our list of phases has no other structure of this formula, so none was compared."], "values": {"formation_energy_eV_per_atom": -0.196, "energy_above_hull_meV_per_atom": 31, "cohesive_energy_eV_per_atom": 3.96, "band_gap_eV": 0.0, "states_at_fermi_level_per_eV_per_atom": 0.25, "unenhanced_sommerfeld_coefficient_mJ_per_K2_per_mol_of_atoms": 0.59, "density_g_per_cm3": 4.47, "volume_Å3_per_atom": 18.39, "magnetic_order": "none", "dimensions_of_bonding": 3, "is_polar": true, "nearest_neighbours_Å": {"Ni–P": 2.17, "Ge–P": 2.34}, "neighbours": {"Ni": "4 P at 2.17 Å [NiP₄ tetrahedron]", "Ge": "4 P (1 at 2.34, 2 at 2.35 and 1 at 2.37 Å) [GeP₄ tetrahedron, angles 101 to 112°]", "P1": "2 Ni at 2.17 Å and 2 Ge at 2.34 Å", "P2": "1 Ni at 2.17 Å and 3 Ge (2 at 2.35 and 1 at 2.37 Å)"}, "shortest_distances_of_other_pairs_Å": {"Ni–Ni": 3.62, "Ge–Ge": 3.62, "Ni–Ge": 3.69}, "lowest_mixture_of_other_formulas": [{"formula": "NiP2", "space_group": "Pnnm", "share_of_atoms": 0.5, "formation_energy_eV_per_atom": -0.436, "structure_is_by_analogy": true}, {"formula": "GeP", "space_group": "C2/m", "share_of_atoms": 0.333, "formation_energy_eV_per_atom": -0.024, "structure_is_from": "the Materials Project"}, {"formula": "Ge", "share_of_atoms": 0.167}], "energy_above_that_mixture_meV_per_atom": 31}, "structure": {"cell": {"a": 3.621, "b": 11.362, "c": 5.366}, "sites": [["Ni", "2a", 0, 0, 0], ["Ge", "4d", 0, 0.3363, 0.0108], ["P", "2b", 0, 0.5, 0.2765], ["P", "4d", 0, 0.1565, 0.233]], "relaxed_in": "r²SCAN", "before_relaxation": {"source": "a calculated one from the Alexandria database", "space_group": "Imm2", "cell": {"a": 3.652, "b": 11.47, "c": 5.422}, "sites": [["Ni", "2a", 0, 0, 0], ["Ge", "4d", 0, 0.3361, 0.0118], ["P", "2b", 0, 0.5, 0.2772], ["P", "4d", 0, 0.1562, 0.2338]]}}, "notes_on_the_results": {"notes": ["Through its 4 P, Ni shares corners with 2 Ni (Ni–P–Ni 113°) and 10 Ge. Through its 4 P, Ge shares corners with 5 Ni and 7 Ge (Ge–P–Ge 101 to 107°).", "The NiP₂ in the mixture lies 20 meV per atom below a measured form, which is in space group C2/c (COD 1526196).", "The relaxed crystal is itself among the listed phases, one built by analogy with a form of NiSi₂P₃.", "No lower state came from starting with parallel or opposed spins."]}, "run_times": {"relaxation_and_ground_state": ["The learned potential PET-OMat, first guess at the structure, which DFT may not use (6 atoms): 14 s on 4 vCPUs (AMD EPYC).", "r²SCAN single point, 10 runs: from 8 s (6 atoms, 320 k-points, light settings) to 24 s (12 atoms, 160 k-points, spin-polarised, light settings) on 4 vCPUs (AMD EPYC), summing to 2.4 min.", "r²SCAN single point, 3 runs (12 atoms, spin-polarised, light settings): from 11 s (216 k-points) to 12 s (240 k-points) on 16 vCPUs (AMD EPYC), summing to 34 s.", "r²SCAN relaxation (6 atoms, 320 k-points, 6 steps): 21 s on 4 vCPUs (AMD EPYC).", "r²SCAN single point with band energies (6 atoms, 432 k-points, bands at 327 k-points): 11 s on 16 vCPUs (AMD EPYC).", "Together these used 24 vCPU-minutes."]}}